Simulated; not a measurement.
{"formula": "YMoF6", "space_group": "R-3", "property": "effective masses", "method": {"name": "r²SCAN+U without spin–orbit coupling or phonons, as the bare bands' conductivity masses, averaged over each edge's carriers at 300 K", "program": "The DFT code and BoltzTraP2 26.3.1"}, "notes": ["A carrier's mass is the harmonic mean over directions.", "The distance to the next band is the least at one k-point, among the states within 0.1 eV of the edge.", "The moments are held in their order, which a real crystal may have lost at 300 K. Another order, even of nearly the same energy, can halve or double a heavy mass.", "Values are capped at 50 mₑ. A heavier mass is only rough, and the interpolation's noise can make it far too light.", "These masses can depend strongly on the U, and with the same U two codes differed by a quarter in one of our tests. Real carriers in such a crystal may hop as small polarons, which are left out.", "The remaining notes are on the crystal's structure and ground state.", "The gap in r²SCAN+U may be too narrow, but a U on Mo or W can also open a gap in a crystal that is really a metal.", "r²SCAN+U can choose the wrong magnetic order, or give one to a crystal that really has none."], "caution": "Some of these results are doubtful; see the notes after them.", "values": {"electron_mass_mₑ": 5.7, "electron_masses_by_direction_mₑ": {"in the ab plane": 4.9, "along c": 9.0}, "electron_density_of_states_mass_mₑ": 3.6, "effective_density_of_conduction_states_at_300_K_per_cm3": 1.7e+20, "distance_to_the_next_conduction_band_of_its_spin_eV": 0.0, "hole_mass_mₑ": 20, "hole_masses_by_direction_mₑ": {"in the ab plane": 13, "along c": "over 50"}, "hole_density_of_states_mass_mₑ": 30, "effective_density_of_valence_states_at_300_K_per_cm3": 4.1e+21, "distance_to_the_next_valence_band_of_its_spin_eV": 0.01}, "structure": {"cell": {"a": 5.802, "c": 14.71}, "sites": [["Y", "3a", 0, 0, 0], ["Mo", "3b", 0, 0, 0.5], ["F", "18f", 0.0094, 0.4328, 0.2479]], "relaxed_in": "r²SCAN+U (U = 2.7 eV on Mo)", "starting_structure": "a calculated one from the Alexandria database"}, "ground_state": {"method": "r²SCAN+U", "program": "dft", "energy_above_hull_meV_per_atom": 53, "magnetic_order": "antiferromagnetic"}, "notes_on_the_results": {"notes": ["Holes: 13.4 mₑ in the ab plane and 4600 along c, with a harmonic mean of 20.1. Their density-of-states mass, with all bands and valleys, is 29.8 mₑ. At the edge's own wavevector, the next band of its spin lies 0.02 eV lower. Among the states within 0.1 eV of the edge, that vertical distance falls to about 0.01 eV.", "The magnetic cell is twice as large as the crystal's primitive cell. That folds the bands, so the next band can be the same one, brought from another wavevector."], "on_the_method": {"known_error": "We have no test on magnets or on bands as narrow as its electrons' and holes', whose masses depend strongly on the functional and the U, and whose real carriers often hop as small polarons."}}, "run_times": {"this_property": ["r²SCAN+U single point with band energies, 6 runs (16 atoms, 196 k-points, spin-polarised): from 11 s (bands at 6 k-points) to 42 s (bands at 320 k-points) on 16 vCPUs (AMD EPYC), summing to 2.7 min.", "BoltzTraP2, band interpolation and Boltzmann transport (16 atoms, 18 bands, 299 irreducible k-points): 35 s on 4 vCPUs (AMD EPYC).", "Together these used 45 vCPU-minutes."]}}